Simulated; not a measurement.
{"formula": "SrAg6Al6", "space_group": "Immm", "property": "electric field gradients and quadrupole couplings", "method": {"name": "r²SCAN", "program": "dft", "known_error": "In our tests on 74 crystals, 83 quadrupole couplings of various elements lay typically 10% from the measured ones, and within 25% four times in five, though small ones can be far off."}, "notes": ["The gradients are for atoms at rest. Vzz is the tensor's principal value of largest size. A coupling is the size of eQVzz/h, for the isotope's tabulated quadrupole moment Q (Stone, IAEA, INDC(NDS)-0833, 2021). A site's number counts its element's sites in the structure's order."], "caution": "Some of these results are doubtful; see the notes after them.", "structure": {"cell": {"a": 5.392, "b": 9.167, "c": 9.463}, "sites": [["Sr", "2a", 0, 0, 0], ["Ag", "4g", 0, 0.342, 0], ["Ag", "4i", 0, 0, 0.3481], ["Ag", "4j", 0.5, 0, 0.2008], ["Al", "4h", 0, 0.2645, 0.5], ["Al", "8k", 0.25, 0.25, 0.25]], "relaxed_in": "r²SCAN", "starting_structure": "a calculated one from the Alexandria database"}, "values": {"sites": {"Sr": {"Vzz_1e21_V_per_m2": 0.9, "asymmetry": 0.05, "isotope": "87Sr", "quadrupole_coupling_size_MHz": 6.63, "highest_NQR_line_MHz": 1.1}, "Ag1": {"Vzz_1e21_V_per_m2": 2.08, "asymmetry": 0.01}, "Ag2": {"Vzz_1e21_V_per_m2": 1.86, "asymmetry": 0.08}, "Ag3": {"Vzz_1e21_V_per_m2": 4.13, "asymmetry": 0.26}, "Al1": {"Vzz_1e21_V_per_m2": 0.27, "asymmetry": 0.18, "Vzz_axis": "along b", "isotope": "27Al", "quadrupole_coupling_size_MHz": 0.947, "highest_NQR_line_MHz": 0.282}, "Al2": {"Vzz_1e21_V_per_m2": 0.78, "asymmetry": 0.8, "Vzz_axis": "at 78° to its shortest bond (to Ag)", "isotope": "27Al", "quadrupole_coupling_size_MHz": 2.77, "highest_NQR_line_MHz": 0.757}}}, "ground_state": {"method": "r²SCAN", "program": "dft", "energy_above_hull_meV_per_atom": 17, "magnetic_order": "none"}, "notes_on_the_results": {"notes": ["At Al1, a coarser mesh of k-points changes the gradient by 19%.", "By Löwdin's projections, Al1's p orbital along the axis of Vzz holds 0.94 electrons, and the two across it 0.78 each on average; Al2's p orbital along the axis of Vzz holds 0.85 electrons, and the two across it 0.86 each on average. These counts move charge from anions to cations, so they compare only between sites with like neighbours, and to about 0.03 electron. In our tests an imbalance of under 0.2 electron followed the gradient poorly.", "At Sr, Ag1, Ag2 and Ag3, a coarser mesh of k-points may change the gradient by up to a quarter, or by 0.04 × 10²¹ V/m² where it is small.", "Where the asymmetry is near 1, Vzz's sign and axis say little."]}, "run_times": {"this_property": ["r²SCAN single point with electric field gradients, 2 runs (13 atoms): 9 s (384 k-points) and 15 s (864 k-points) on 16 vCPUs (AMD EPYC).", "r²SCAN single point (13 atoms, 384 k-points): 15 s on 16 vCPUs (AMD EPYC).", "Together these used 10 vCPU-minutes."]}}